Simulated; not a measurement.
{"formula": "CuGaTe2", "space_group": "I-42d", "property": "point defect", "of": {"defect": "Ga vacancy"}, "method": {"name": "r²SCAN+rVV10 supercell at one k-point, searched from several starting structures in PBEsol, corrected for its size, and set against HSE06's band edges", "program": "VASP 6.6.1, with our DFT code for the band edges and the permittivity, and pydefect 0.10.1 for the correction", "known_error": "This sort of defect wasn't checked systematically, but donors' levels deeper than 0.1 eV were 0.4 eV from measured ones on average, and anion vacancies' 0.6 eV; formation energies were 0.5 eV off for Schottky and Frenkel pairs, nearly all in halides, and a like calculation of neutral oxygen vacancies was 0.8 eV off."}, "notes": ["Charges from +1 to −3 were calculated, in a supercell of 48 atoms whose images lie 11.2 Å apart. There, at one mean-value k-point, away from Γ, VASP relaxed 22 defect structures with PBEsol, and then, with r²SCAN+rVV10, the best at each charge that the defect held. A relaxation stops, often at its first step in the second functional, once it is predicted to gain under 4 meV more in the first or 8 meV in the second, and that gain is counted. One that runs out of steps may have up to 50 meV left. The size correction (after Kumagai and Oba) uses a static permittivity of 13.0 to 13.7 by axis.", "At a charge of −1 or above, the vacancy's holes can bond the anions around it in many ways. So further starting structures brought those anions together, or moved one towards the empty site. The most promising new structures, if any, were also relaxed in r²SCAN+rVV10, and count where it finds them clearly lower. A still lower one isn't ruled out.", "The remaining notes are on the crystal's structure and ground state.", "r²SCAN+rVV10 puts Cu's and Ag's filled d levels too high, so such a compound's gap is typically 0.6 to 1.1 eV too narrow, and can close.", "With spin–orbit coupling a gap in r²SCAN+rVV10 is usually too narrow, so it needn't be nearer the real one than the gap without."], "caution": "Some of these results are doubtful; see the notes after them.", "structure": {"cell": {"a": 5.998, "c": 11.964}, "sites": [["Cu", "4a", 0, 0, 0], ["Ga", "4b", 0, 0, 0.5], ["Te", "8d", 0.2383, 0.25, 0.125]], "relaxed_in": "r²SCAN+rVV10", "starting_structure": "a calculated one from the Materials Project"}, "values": {"host_band_gap_eV": 1.39, "stable_charges": [0, -1, -2, -3], "further_charges_may_be_stable": true, "transition_levels": [{"charges": "0/-1", "above_valence_band_eV": 0.03, "below_conduction_band_eV": 1.37, "kind": "shallow acceptor"}, {"charges": "-1/-2", "above_valence_band_eV": 0.31, "below_conduction_band_eV": 1.08}, {"charges": "-2/-3", "above_valence_band_eV": 0.63, "below_conduction_band_eV": 0.77}], "formation_energy_with_fermi_level_at_valence_band_top_eV": {"0": 1.83, "-1": 1.85, "-2": 2.16, "-3": 2.79}, "formation_energy_with_fermi_level_in_mid_gap_eV": 0.7, "growth_for_these_energies": {"favours_the_defect": "most", "chemical_potentials_from_elements_at_0_K_eV": {"Ga": -1.12}, "in_equilibrium_with": ["elemental Te", "solid Cu₂GaTe₃ from Alexandria"]}, "opposite_growth": {"chemical_potentials_from_elements_at_0_K_eV": {"Ga": -0.4}, "in_equilibrium_with": ["solid Cu₃Ga from the Materials Project", "solid GaTe from the Materials Project"], "adds_to_formation_energy_eV": 0.72}, "unpaired_electrons": {"-1": 0, "-2": 1, "-3": 0}}, "ground_state": {"method": "r²SCAN+rVV10", "program": "our DFT code", "energy_above_hull_meV_per_atom": 0, "magnetic_order": "none"}, "notes_on_the_results": {"notes": ["Aligned by the mean electrostatic potential, HSE06's valence-band top lies 0.40 eV below r²SCAN+rVV10's, and its conduction-band bottom 0.21 eV above r²SCAN+rVV10's, whose gap is 0.78 eV with the supercell's settings. These values leave out spin–orbit coupling, which narrows the ground state's gap by 0.19 eV. Unless it is said below, a deep level stays put while those edges move, so its depth changes by that edge's shift.", "The level (0/−1) is shallow: no deeper state of its hole was found by a search that began in PBEsol, and a hydrogen-like model with a calculated band mass of 0.34 free-electron masses binds it by roughly 0.026 eV. At a charge of −1 and −2 the hole has a wide orbital made of the band's own states, so that hole's energy is counted from the valence-band top, and moves with it from r²SCAN to HSE06.", "At a charge of −3, its 4 nearest Te (at first 2.64 Å away) move about 0.2 Å inwards. At a charge of −2, with one unpaired electron and 34% of the atoms' spin on two Te and two Cu, its 4 nearest Te (at first 2.64 Å away) move about 0.2 Å inwards. At a charge of −1, its 4 nearest Te (at first 2.64 Å away) move about 0.2 Å inwards.", "The following capture's numbers are only for information, and aren't settled, since a carrier has a wide orbital, which so small a cell confines. At a charge of −2 the defect can capture an electron from the conduction-band bottom, which frees 0.77 eV. The atoms then move, by 1.1 amu^½ Å in mass-weighted distance, and give 0.05 eV to phonons, so the emission peaks at 0.71 eV. Of that relaxation, 0.02 eV is the correction for the cell's size, mostly for the ions' polarisation beyond it. The motion and its forces are only those within the cell. They relax too little within the cell for the phonons' energy to be told from noise, but by a classical estimate the band is 0.12 eV wide at half its height at 300 K. As it came, that energy is 16 meV, for a Huang–Rhys factor of 3.4, which is only for information. The two states' parabolas cross 2.4 eV up, which is the classical barrier to capture without light. Any error in HSE06's gap passes into these energies.", "With the Fermi level at the conduction-band bottom, Cu on Ga's site and a distant vacancy of Cu together cost 1.1 eV less, so there this vacancy may turn into such a pair.", "With the Fermi level less than 0.46 eV below the conduction-band bottom its energy is below zero, so it would form until it had pushed the Fermi level back.", "The size correction reaches 1.7 eV, so the energy at a charge of −3 is less sure.", "The remaining notes are on the crystal's structure and ground state.", "Learned potentials relaxed some other structures of this formula and put them higher, and DFT didn't calculate them, so one may still be lower."]}, "run_times": {"this_property": ["Our DFT code, r²SCAN single point, 2 runs (8 atoms): 7 s (75 k-points) and 12 s (200 k-points) on 4 vCPUs (AMD EPYC).", "Our DFT code, r²SCAN single point with band energies, 3 runs (8 atoms): from 9 s (147 k-points, bands at 3 k-points) to 21 s (147 k-points, bands at 70 k-points) on 4 vCPUs (AMD EPYC), summing to 39 s.", "Our DFT code, HSE06 single point with band energies (8 atoms, 75 k-points, bands at 2 k-points): 49 s on 16 vCPUs (AMD EPYC).", "Our DFT code, r²SCAN DFPT Γ-point phonons, permittivity and Born charges with their ground state (8 atoms, 147 k-points, further k-points of its own for the field's response): 54 s on 16 vCPUs (AMD EPYC).", "pydefect, finite-size charge corrections, 24 runs: 1 to 3 s each on 4 vCPUs (AMD EPYC), summing to 54 s.", "Its runs, timed or not, include those on the perfect crystal, and any on an element, but not those behind its hull of competing phases."]}}